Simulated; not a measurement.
{"formula": "CaBiCuS3", "space_group": "P2_1/m", "property": "band gap under pressure", "method": {"name": "r²SCAN, from cells of slightly less and more volume with the shape and atoms relaxed, at 0 K", "program": "dft", "known_error": "In our tests of r²SCAN on nine mostly stiff crystals without moments, the gap's dE/d ln V was on average 1.0 eV from the measured one and its dE/dP 7 meV per GPa, though a soft crystal's error per GPa can be many times that."}, "notes": ["The remaining notes are on the crystal's structure and ground state.", "r²SCAN puts Cu's and Ag's filled d levels too high, so such a compound's gap is typically 0.6 to 1.1 eV too narrow, and can close.", "With spin–orbit coupling a gap in r²SCAN is usually too narrow, so it needn't be nearer the real one than the gap without."], "caution": "Some of these results are doubtful; see the notes after them.", "structure": {"cell": {"a": 8.256, "b": 3.881, "c": 8.512, "beta": 101.06}, "sites": [["Ca", "2e", 0.1717, 0.25, 0.2329], ["Bi", "2e", 0.6644, 0.25, 0.1734], ["Cu", "2e", 0.0818, 0.25, 0.5799], ["S", "2e", 0.099, 0.25, 0.8647], ["S", "2e", 0.5873, 0.25, 0.8367], ["S", "2e", 0.789, 0.25, 0.5041]], "relaxed_in": "r²SCAN", "starting_structure": "a calculated one from the Alexandria database"}, "values": {"gap_slope_with_pressure_meV_per_GPa": 85.5, "gap_slope_with_log_volume_eV": -4.95, "least_direct_gap_slope_with_log_volume_eV": -4.99, "hydrostatic_bulk_modulus_GPa": 58.0}, "ground_state": {"method": "r²SCAN", "program": "dft", "energy_above_hull_meV_per_atom": 57, "band_gap_eV": 1.33, "band_gap_with_spin_orbit_eV": 0.6, "magnetic_order": "none"}, "notes_on_the_results": {"notes": ["With 2% less and more volume (steps of 0.02 in ln V), and the shape and atoms relaxed, the pressure changes by +1.22 and −1.10 GPa, which is a bulk modulus of 58.0 GPa. Each 1% of volume changes a by 0.41%, b by 0.27% and c by 0.31%, and the angles too.", "The r²SCAN gap changes by +100 meV when squeezed and by −99 meV when stretched, so dE/d ln V is −4.95 eV and dE/dP is 85.5 meV per GPa.", "The least direct gap changes by +100 meV when squeezed and by −99 meV when stretched, so its dE/d ln V is −4.99 eV and its dE/dP is 86.0 meV per GPa.", "Spin–orbit coupling more than halves the gap in r²SCAN, so these values, which leave it out, may be far off."]}, "run_times": {"this_property": ["r²SCAN relaxation in a fixed cell, 9 runs (12 atoms, 150 k-points): from 12 s (4 steps) to 71 s (6 steps) on 16 vCPUs, summing to 3.4 min.", "r²SCAN single point with band energies, 3 runs (12 atoms, 36 k-points, bands at 63 k-points): 9 to 10 s each on 16 vCPUs (AMD EPYC), summing to 28 s.", "Together these used 62 vCPU-minutes."]}}